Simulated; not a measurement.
{"formula": "Ti2I3Br", "space_group": "Pmn2_1", "property": "one free layer's structure and bands, and the energy to peel it off the crystal", "method": {"name": "r²SCAN+U+rVV10 (U = 1.4 eV on Ti), with HSE06 for the gap that is marked so", "program": "dft", "known_error": "Layers with moments or a Hubbard U are all but untested against measurement, and in our tests of r²SCAN+rVV10 on others its exfoliation energies lay within the wide scatter of measurements for three crystals and 35% under the one measurement for a fourth, the gaps of 11 monolayers were on average a fifth narrower than tunnelling spectra give on a substrate (which itself narrows them), and the ionisation energies of three dichalcogenides were within 0.15 eV of the usual values on a substrate, so that with the narrow gaps their affinities came out 0.4 to 0.6 eV too large, while wide-gap BN's ionisation energy was 1.5 eV too small. Those tests were all without HSE06."}, "notes": ["X lies along the layer's a, and Y along its b.", "The layer is polar, so its ionisation energies and affinities are for its lower face and then its upper one, by the heights in its structure.", "The layer's gap and levels depend on the Hubbard U, and on the program: in our tests on three such layers, two programs' gaps differed by 0.03 to 0.5 eV.", "The layer's other figures leave out spin–orbit coupling.", "The free layer keeps the order of spins that it has within the crystal, though the crystal as a whole is antiferromagnetic, and no other was tried.", "The shortest contact between the crystal's layers is I–I.", "The layer was relaxed with about 14 Å of vacuum between its images, keeping its symmetry, and wasn't tested for distortions or unstable vibrations. Its cell is converged to about 0.3% by its stress, with any steps made between relaxations in fixed cells.", "The space group and the ground state are the bulk crystal's, as are the sizes of the errors in the later notes, though their warnings about the method hold for the layer too.", "The remaining notes are on the crystal's structure and ground state.", "In our tests on five chlorides and bromides, the gap in r²SCAN with a U was up to 1.5 eV too narrow.", "r²SCAN+U+rVV10 can choose the wrong magnetic order, or give one to a crystal that really has none."], "caution": "Some of these results are doubtful; see the notes after them.", "structure": {"free_layer": {"layer_group_in_its_standard_setting": "pm11", "cell": {"a": 4.127, "b": 7.118, "gamma": 90.0}, "columns": ["element", "x", "y", "height_Å", "moment_within_its_sphere_μB"], "atoms": [["Ti", 0.0, 0.082, 0.007, 1.62], ["Ti", 0.5, 0.5902, 0.028, -1.63], ["I", 0.5, 0.9207, -1.709, 0.0], ["I", 0.0, 0.42, -1.661, 0.01], ["I", 0.5, 0.2503, 1.709, 0.0], ["Br", 0.0, 0.7523, 1.427, 0.0]], "relaxed_in": "r²SCAN+U+rVV10 (U = 1.4 eV on Ti)"}, "bulk_crystal": {"cell": {"a": 4.127, "b": 7.118, "c": 13.483}, "sites": [["Ti", "2a", 0, -0.0889, -0.0031], ["Ti", "2a", 0, 0.5788, 0.5], ["I", "2a", 0, 0.251, 0.3705], ["I", "2a", 0, 0.2517, 0.874], ["I", "2a", 0, 0.9204, 0.6216], ["Br", "2a", 0, 0.583, 0.1046]], "relaxed_in": "r²SCAN+U+rVV10 (U = 1.4 eV on Ti)", "starting_structure": "a calculated one, made by putting other elements into a structure from the Materials Project or the Crystallography Open Database and relaxing it with the learned potential PET-OMat"}}, "values": {"exfoliation_energy_meV_per_Å2": 12.1, "exfoliation_energy_meV_per_atom": 59, "layer_band_gap_eV": 2.08, "layer_gap_is_direct": false, "layer_least_direct_gap_within_one_spin_eV": 2.21, "layer_valence_top_at": "X", "layer_conduction_bottom_at": "Γ", "layer_band_gap_hse06_eV": 2.53, "layer_band_gap_with_spin_orbit_eV": 2.05, "layer_ionisation_energy_eV": [5.27, 5.29], "layer_electron_affinity_eV": [3.19, 3.21], "layer_step_in_vacuum_level_eV": 0.01, "layer_magnetic_order": "ferrimagnetic", "layer_net_moment_μB_per_formula_unit": 0.0, "layer_thickness_between_outermost_nuclei_Å": 3.42, "layer_strain_when_freed_percent": 0.0, "layer_spacing_in_the_crystal_Å": 6.74, "shortest_contact_between_layers_Å": 4.12}, "ground_state": {"method": "r²SCAN+U+rVV10", "program": "dft", "energy_above_hull_meV_per_atom": 10, "magnetic_order": "antiferromagnetic"}, "notes_on_the_results": {"notes": ["Where the edges lie is less sure than the gap, since other valleys may come close.", "In HSE06, by the DFT code, at the same positions and without spin–orbit coupling or a dipole correction, the layer's gap is 2.53 eV. The crystal's gap in HSE06 is 2.49 eV.", "In the DFT code's r²SCAN+U+rVV10, with no dipole correction, the layer's gap is 2.05 eV with spin–orbit coupling and 2.08 eV without. The run with the coupling was started with the spins along the layer's normal.", "Its electrons with a Hubbard U keep the orbitals that they fill in the crystal.", "The remaining notes are on the crystal's structure and ground state.", "The crystal's relaxation moved far from the starting structure."]}, "run_times": {"this_property": ["r²SCAN+U+rVV10 single point, 7 runs (12 atoms, 48 k-points, spin-polarised): 16 to 35 s each on 16 vCPUs (Intel Xeon), summing to 2.8 min.", "r²SCAN+U+rVV10 single point, 2 runs (6 atoms, 24 k-points, spin-polarised, cell with vacuum): 55 to 69 s each on 4 vCPUs (Intel Xeon).", "r²SCAN+U+rVV10 relaxation in a fixed cell, 3 runs (6 atoms, 24 k-points, spin-polarised, cell with vacuum, 4 steps): 22 to 28 s each on 16 vCPUs (Intel Xeon), summing to 75 s.", "r²SCAN+U+rVV10 single point with band energies, 6 runs (6 atoms, 24 k-points, spin-polarised, cell with vacuum): from 23 s (bands at 30 k-points) to 62 s (bands at 51 k-points) on 16 vCPUs (Intel Xeon), summing to 4.1 min.", "r²SCAN+U+rVV10 single point with band energies (6 atoms, 18 k-points, bands at 17 k-points, spin-polarised): 46 s on 4 vCPUs (Intel Xeon).", "HSE06 single point with band energies, 2 runs (spin-polarised): 67 s (6 atoms, 18 k-points, bands at 6 k-points) and 4.1 min (12 atoms, 30 k-points, bands at 5 k-points) on 16 vCPUs (Intel Xeon).", "HSE06 single point with band energies, 2 runs (spin-polarised): 74 s (12 atoms, 30 k-points, bands at 5 k-points) and 82 s (6 atoms, 18 k-points, bands at 6 k-points) on 32 vCPUs (Intel Xeon).", "PBEsol+U single point, 4 runs (6 k-points, spin-polarised): from 12 s to 24 s (both of those: 12 atoms) on 4 vCPUs, summing to 69 s.", "PBEsol+U search for the lowest filling of the orbitals, 2 runs (6 k-points, spin-polarised, light settings): 42 s (6 atoms, cell with vacuum) and 45 s (12 atoms) on 4 vCPUs.", "r²SCAN+U+rVV10+SOC single point with band energies (6 atoms, 18 k-points, bands at 17 k-points): 48 s on 16 vCPUs (Intel Xeon).", "Together these used 5.5 vCPU-hours."]}}